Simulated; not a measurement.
{"formula": "K2Hf(AsO4)2", "space_group": "P-3", "property": "electric field gradients and quadrupole couplings", "method": {"name": "r²SCAN", "program": "dft", "known_error": "In our tests on 74 crystals, 83 quadrupole couplings of various elements lay typically 10% from the measured ones, and within 25% four times in five, though small ones can be far off."}, "notes": ["The gradients are for atoms at rest. Vzz is the tensor's principal value of largest size. A coupling is the size of eQVzz/h, for the isotope's tabulated quadrupole moment Q (Stone, IAEA, INDC(NDS)-0833, 2021). A site's number counts its element's sites in the structure's order.", "Spin–orbit coupling is left out, which can move the gradients at and beside Hf. In our tests it moved some heavy elements' by next to nothing, and Bi's in Bi₂Se₃ by over half.", "The remaining notes are on the crystal's structure and ground state.", "The gap in r²SCAN is typically 20 to 30% too narrow, by our tests."], "structure": {"cell": {"a": 5.257, "c": 9.311}, "sites": [["K", "2d", "1/3", "2/3", 0.3524], ["Hf", "1a", 0, 0, 0], ["As", "2d", "1/3", "2/3", 0.8096], ["O", "2d", "1/3", "2/3", 0.6314], ["O", "6g", 0.0535, 0.343, 0.8696]], "relaxed_in": "r²SCAN", "starting_structure": "a calculated one, made by putting other elements into a structure from the Materials Project or the Crystallography Open Database and relaxing it with the learned potential PET-OMat"}, "values": {"sites": {"K": {"Vzz_1e21_V_per_m2": -2.41, "asymmetry": 0.0, "isotope": "39K", "quadrupole_coupling_size_MHz": 3.51, "highest_NQR_line_MHz": 1.76}, "Hf": {"Vzz_1e21_V_per_m2": -1.77, "asymmetry": 0.0, "isotope": "177Hf", "quadrupole_coupling_size_MHz": 144, "highest_NQR_line_MHz": 30.8}, "As": {"Vzz_1e21_V_per_m2": -6.3, "asymmetry": 0.0, "Vzz_axis": "along c (towards a neighbouring O)", "isotope": "75As", "quadrupole_coupling_size_MHz": 47.4, "highest_NQR_line_MHz": 23.7}, "O1": {"Vzz_1e21_V_per_m2": 12.9, "asymmetry": 0.0, "isotope": "17O", "quadrupole_coupling_size_MHz": 8.01, "highest_NQR_line_MHz": 2.4}, "O2": {"Vzz_1e21_V_per_m2": 12.4, "asymmetry": 0.14, "isotope": "17O", "quadrupole_coupling_size_MHz": 7.66, "highest_NQR_line_MHz": 2.29}}}, "ground_state": {"method": "r²SCAN", "program": "dft", "energy_above_hull_meV_per_atom": 0, "magnetic_order": "none"}, "notes_on_the_results": {"notes": ["By Löwdin's projections, As's p orbital along the axis of Vzz holds 0.66 electrons, and the two across it 0.68 each on average. These counts move charge from anions to cations, so they compare only between sites with like neighbours, and to about 0.03 electron. In our tests an imbalance of under 0.2 electron followed the gradient poorly."]}, "run_times": {"this_property": ["r²SCAN single point with electric field gradients (13 atoms, 196 k-points): 13 s on 4 vCPUs (Intel Xeon).", "r²SCAN single point (13 atoms, 196 k-points): 16 s on 4 vCPUs (Intel Xeon).", "Together these used 1.9 vCPU-minutes."]}}